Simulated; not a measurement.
{"formula": "Co2PtSn4", "space_group": "R-3m", "property": "magnetic ground state among collinear orders", "method": {"name": "r²SCAN", "program": "dft", "known_error": "On metals of V to Ni other than oxides and halides in our tests, it told rightly whether a magnet has a net moment or is an antiferromagnet in 82 of 96, made strong magnets' net moments 14% too large on average, and gave moments to 13 of 22 that have no magnetic order. Its competing phases and elements may have used any of our builds. Put on one zero, their energies agreed within 0.13 meV per atom in nine of ten, but about one magnetic run in fifty ended in another state."}, "notes": ["The moments are spins alone, and a site's is that within a sphere whose radius is about 0.4 of its atom's shortest bond.", "The values with spin–orbit coupling rest on a further run, with no atom moved and the spins started along c. All the others leave it out.", "r²SCAN puts the magnetic metals Cr, Fe and Co too low in energy beside many of their compounds, so one that has been made can seem unstable, most of all where that element is among its competing phases. r²SCAN puts grey tin, the reference for Sn, about 0.1 eV per atom too far below white tin, the metal (against the real difference in Mehl et al., arXiv:2010.07168). So a metal's formation energy can be about 0.1 eV too high for each Sn atom, as our fit to measured intermetallics also finds, with a wide scatter. That changes its energy above the hull only where elemental Sn is a competing phase.", "Plain r²SCAN's moments in the antiferromagnetic metals that we tested were about right where the measured ones are large, but 1 to 2 μB too high where those are about 2 μB or less. Plain r²SCAN also gives moments, small or large, to many metals that have no magnetic order."], "caution": "Some of these results are doubtful; see the notes after them.", "values": {"magnetic_order": "antiferromagnetic", "kind_of_order_is_decided_in_this_method": false, "net_moment_μB_per_formula_unit": 0.0, "site_moments_μB": {"Co": [0.52, -0.52]}, "with_spin_orbit": {"sizes_of_spin_moments_μB": {"Co": 0.66}}, "without_it_on_the_same_k_points": {"sizes_of_spin_moments_μB": {"Co": 0.67}}, "list_of_orders": [{"order": "the ground state's order (spins opposed in 2/3 of the Co–Co pairs at 4.09 Å, 1/3 at 4.45 Å and all at 5.31 Å)", "energy_meV_per_magnetic_atom": -1.0}, {"order": "spins opposed in 2/3 of the Co–Co pairs at 4.09 Å, 2/3 at 4.45 Å and none at 5.31 Å (0.3 μB on Co)", "energy_meV_per_magnetic_atom": -1.0}, {"order": "spins opposed in 2/3 of the Co–Co pairs at 4.09 Å, 2/3 at 4.45 Å and all at 5.31 Å (0.3 μB on Co)", "energy_meV_per_magnetic_atom": -0.1}, {"order": "no moments", "energy_meV_per_magnetic_atom": 0}]}, "structure": {"cell": {"a": 4.098, "c": 27.235}, "sites": [["Co", "6c", 0, 0, 0.0975], ["Pt", "3a", 0, 0, 0], ["Sn", "6c", 0, 0, 0.199], ["Sn", "6c", 0, 0, 0.3845]], "relaxed_in": "r²SCAN", "starting_structure": "a calculated one from the Alexandria database"}, "ground_state": {"method": "r²SCAN", "program": "dft", "energy_above_hull_meV_per_atom": 88}, "notes_on_the_results": {"notes": ["By their coarse meshes of k-points, the list's energies can be several meV off.", "The magnetic order is undecided, since the lowest states are too close to rank with confidence. The values are for one of them. Spins are opposed in 2/3 of the Co–Co pairs at 4.10 Å and in 1/3 at 4.45 Å. The spins form alternating (102) layers, 1.1 Å apart. Only some starts reach its moments, and DFT often gives such a metal moments that the real one lacks, so this one's may not be real.", "This is the lowest state found from 11 collinear starts. The list's distances and energies, per Co, are from rougher runs with fewer k-points, on the structure relaxed from parallel spins. With the two compared states relaxed and with the full k-points, this state lies 2.1 meV per Co below the state without moments.", "In its magnetic order, a distortion strains the crystal by up to 0.2%, which is averaged out in the structure that is given."]}}